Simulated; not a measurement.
{"formula": "C2H9N4O4P", "space_group": "Cc", "property": "Bader charges", "method": {"name": "r²SCAN+rVV10, with Bader's analysis of the density", "program": "our DFT code", "known_error": "In our tests on over 100 crystals, our DFT code's and VASP's mean charges of an element differed by 0.01 e in the median, and by about 0.3 e at most, in perchlorates, where our DFT code's match a calculation with all the electrons."}, "notes": ["Sites are numbered by element in the order of the structure's list, and are given only where an element's atoms differ by 0.05 e or more.", "A Bader charge is not an oxidation state: in a salt it's usually smaller, and in an alloy it also counts how the atoms share the space.", "Our own script averages the atoms' charges, and gives any maximum of the density on a bond between two like atoms of a non-metal or metalloid to those atoms.", "The remaining notes are on the crystal's structure and ground state.", "In a crystal of molecules, the gap in r²SCAN+rVV10 was typically 35 to 45% narrower than by G₀W₀ in our tests."], "structure": {"cell": {"a": 6.632, "b": 6.621, "c": 16.067, "beta": 97.04}, "sites": [["C", "4a", 0, 0.0232, 0], ["C", "4a", 0.2398, 0.4412, 0.0889], ["H", "4a", 0.0565, 0.091, 0.6177], ["H", "4a", 0.067, 0.3374, 0.173], ["H", "4a", 0.2513, 0.0583, 0.9398], ["H", "4a", 0.2195, 0.4139, 0.4452], ["H", "4a", 0.3019, 0.0167, 0.5426], ["H", "4a", 0.3299, 0.2898, 0.2001], ["H", "4a", 0.3777, 0.4008, 0.7834], ["H", "4a", 0.4219, 0.3572, 0.3851], ["H", "4a", 0.454, 0.0412, 0.3193], ["P", "4a", 0.2643, 0.2226, 0.7717], ["O", "4a", 0.0531, 0.2616, 0.7953], ["O", "4a", 0.0974, 0.4934, 0.5394], ["O", "4a", 0.2776, 0.1422, 0.6851], ["O", "4a", 0.3781, 0.0772, 0.841], ["N", "4a", 0.1969, 0.0256, 0.9947], ["N", "4a", 0.2135, 0.349, 0.1607], ["N", "4a", 0.3679, 0.4196, 0.4358], ["N", "4a", 0.4405, 0.4579, 0.0732]], "relaxed_in": "r²SCAN+rVV10", "starting_structure": "a measured one from the Crystallography Open Database"}, "values": {"mean_charges_e": {"C": 1.94, "H": 0.41, "P": 3.66, "O": -1.46, "N": -1.34}, "charges_of_unlike_sites_e": {"C1": 1.84, "C2": 2.04, "H1": 0.53, "H2": 0.5, "H3": 0.51, "H4": 0.52, "H5": 0.51, "H6": 0.49, "H7": -0.59, "H8": 0.5, "H9": 0.67, "O1": -1.54, "O2": -1.27, "O3": -1.54, "O4": -1.49}, "mean_basin_volumes_Å3": {"C": 4.1, "H": 3.2, "P": 3.8, "O": 17.6, "N": 15.4}}, "ground_state": {"method": "r²SCAN+rVV10", "program": "our DFT code", "energy_above_hull_meV_per_atom": 85, "magnetic_order": "none"}, "notes_on_the_results": {"notes": ["The remaining notes are on the crystal's structure and ground state.", "Its volume ends 6% smaller than in the measured structure from which it began. The calculation leaves out thermal and zero-point expansion."]}, "run_times": {"this_property": ["Our DFT code, r²SCAN+rVV10 single point with Bader charges (40 atoms, 120 k-points): 29 s on 16 vCPUs (AMD EPYC)."]}}